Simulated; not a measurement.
{"formula": "FeAl2Se4", "space_group": "I-4", "property": "refractive index and optical absorption", "method": {"name": "r²SCAN by independent particles, moved to HSE06's gap, without excitons, local fields, phonons or spin–orbit coupling", "program": "dft", "known_error": "We have no test on magnets, and in our tests on 54 other crystals with direct gaps over 1.2 eV, it missed the refractive index measured below the gap by 3% on average."}, "notes": ["HSE06 can open a false gap in a magnetic chalcogenide, pnictide or intermetallic compound of V, Cr, Fe, Co or Ni that is really a metal, or make a real gap far too wide: in one of our tests three times the measured one.", "The onsets share the error of HSE06's gap. In our tests on 44 magnetic insulators of 3d metals, HSE06 missed the measured gap, mostly an edge of absorption, by 0.7 eV on average, and was usually too wide.", "The remaining notes are on the crystal's structure and ground state.", "r²SCAN can choose the wrong magnetic order, or give one to a crystal that really has none."], "caution": "Some of these results are doubtful; see the notes after them.", "values": {"refractive_index_at_long_wavelengths": 2.2, "electronic_permittivity": 4.85, "refractive_index_at_589_nm": 2.28, "birefringence_at_long_wavelengths": 0.009, "birefringence_at_589_nm": 0.01, "abbe_number": 20, "onset_of_direct_absorption_at_1_per_μm_eV": 3.02, "onset_above_band_gap_eV": 0.14, "onset_of_direct_absorption_at_10_per_μm_eV": 4.43, "direct_absorption_at_589_nm_per_μm": 0, "efficiency_of_an_ideal_solar_cell_0.5_μm_thick_by_direct_absorption_percent": 2.9}, "structure": {"cell": {"a": 5.661, "c": 10.698}, "sites": [["Fe", "2a", 0, 0, 0], ["Al", "2b", 0, 0, 0.5], ["Al", "2c", 0, 0.5, 0.25], ["Se", "8g", 0.2414, 0.2479, 0.63]], "relaxed_in": "r²SCAN", "starting_structure": "a calculated one from the Alexandria database"}, "ground_state": {"method": "r²SCAN", "program": "dft", "energy_above_hull_meV_per_atom": 13, "magnetic_order": "antiferromagnetic"}, "notes_on_the_results": {"notes": ["Every transition is moved up by 2.14 eV, which makes the least direct gap 3.02 eV, as in HSE06. The band gap in HSE06 is 2.88 eV, and without phonons nothing is absorbed between the two.", "The transition across r²SCAN's least direct gap is forbidden or nearly so: its Kane energy 2|p|²/m is under 0.01 eV. No transition at that point up to 3.0 eV higher has a mean Kane energy of 1 eV.", "Some polarisation reaches 1 per μm at 3.02 eV, and at 3.20 eV all of them do, a spread of 0.18 eV.", "Up to 10 eV, the mean ε₂, smoothed by 0.1 eV, has peaks of 0.56 at 3.3 eV and 9.9 at 8.6 eV.", "Sunlight (AM1.5G) offers 2.6 mA/cm² above the band gap of 2.88 eV, of which a film 500 nm thick on a mirror, with no reflection at its front, absorbs 1.3 by direct transitions. With only the radiative loss of a perfect absorber with that gap, a film's efficiency would be 2.9%. That is as uncertain as the absorption near the edge.", "The shift exceeds the gap that it corrects, so the strength of the absorption near the edge is uncertain. Where that absorption is strong, the index is uncertain too, even at long wavelengths. In a magnet one shift for all transitions is crude, and those within an ion's own shell, which colour many such crystals, are missing.", "The order of its spins splits polarisations that the given structure makes alike, so the spread of the onsets is unsure, and the birefringence may owe something to that order.", "The remaining notes are on the crystal's structure and ground state.", "Without a U, the gap in r²SCAN of a compound with moments on an open d shell can be several times too narrow."]}, "run_times": {"this_property": ["HSE06 single point with band energies (14 atoms, 24 k-points, bands at 6 k-points, spin-polarised): 89 s on 16 vCPUs (AMD EPYC).", "r²SCAN single point with independent-particle optics (14 atoms, 128 k-points, 64-point k-mesh for the optics, 159 bands, k·p interpolation between the k-points, spin-polarised): 1.9 min on 16 vCPUs (AMD EPYC).", "r²SCAN single point with independent-particle optics (14 atoms, 128 k-points, 1 k-point for the optics, 32 empty bands, spin-polarised): 1.9 min on 16 vCPUs (AMD EPYC).", "Together these used 86 vCPU-minutes."]}}